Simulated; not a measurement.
{"formula": "RbKCd2Br6", "space_group": "C2/c", "property": "Bader charges", "method": {"name": "r²SCAN+rVV10, with Bader's analysis of the density", "program": "our DFT code", "known_error": "In our tests on over 100 crystals, our DFT code's and VASP's mean charges of an element differed by 0.01 e in the median, and by about 0.3 e at most, in perchlorates, where our DFT code's match a calculation with all the electrons."}, "notes": ["A Bader charge is not an oxidation state: in a salt it's usually smaller, and in an alloy it also counts how the atoms share the space.", "Our own script averages the atoms' charges, and gives any maximum of the density on a bond between two like atoms of a non-metal or metalloid to those atoms.", "The remaining notes are on the crystal's structure and ground state.", "The gap of a halide in r²SCAN+rVV10 is typically 25 to 35% too narrow, by our tests."], "caution": "The crystal's structure or ground state is in some doubt; see the notes after the results.", "structure": {"cell": {"a": 14.929, "b": 11.69, "c": 7.716, "beta": 100.29}, "sites": [["Rb", "4e", 0, 0.0291, 0.25], ["K", "4e", 0, 0.6642, 0.25], ["Cd", "8f", 0.2286, 0.3842, 0.1715], ["Br", "8f", 0.1325, 0.1552, 0.5833], ["Br", "8f", 0.1471, 0.1857, 0.0727], ["Br", "8f", 0.1366, 0.4691, 0.448]], "relaxed_in": "r²SCAN+rVV10", "starting_structure": "a calculated one from the Alexandria database"}, "values": {"mean_charges_e": {"Rb": 0.83, "K": 0.85, "Cd": 1.07, "Br": -0.64}, "mean_basin_volumes_Å3": {"Rb": 26.5, "K": 22.1, "Cd": 19.8, "Br": 39.4}}, "ground_state": {"method": "r²SCAN+rVV10", "program": "our DFT code", "energy_above_hull_meV_per_atom": 88, "magnetic_order": "none"}, "notes_on_the_results": {"notes": ["The remaining notes are on the crystal's structure and ground state.", "The crystal's relaxation moved far from the starting structure."]}, "run_times": {"this_property": ["Our DFT code, r²SCAN+rVV10 single point with Bader charges (20 atoms, 60 k-points): 19 s on 16 vCPUs (Intel Xeon)."]}}